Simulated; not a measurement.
{"formula": "V2Pd9Te", "space_group": "P4/mmm", "property": "Bader charges", "method": {"name": "r²SCAN, with Bader's analysis of the density", "program": "our DFT code", "known_error": "In our tests on over 100 crystals, our DFT code's and VASP's mean charges of an element differed by 0.01 e in the median, and by about 0.3 e at most, in perchlorates, where our DFT code's match a calculation with all the electrons."}, "notes": ["Sites are numbered by element in the order of the structure's list, and are given only where an element's atoms differ by 0.05 e or more.", "A Bader charge is not an oxidation state: in a salt it's usually smaller, and in an alloy it also counts how the atoms share the space.", "Our own script averages the atoms' charges, and gives any maximum of the density on a bond between two like atoms of a non-metal or metalloid to those atoms.", "Electrons between the atoms, as in an electride, count as an atom's unless the density has a maximum there.", "The values leave out spin–orbit coupling.", "The remaining notes are on the crystal's structure and ground state.", "r²SCAN can give a metal moments that are too large, or that the real one lacks, and can choose the wrong order."], "values": {"mean_charges_e": {"V": 1.29, "Pd": -0.31, "Te": 0.21}, "charges_of_unlike_sites_e": {"Pd1": -0.13, "Pd2": -0.41, "Pd3": -0.37, "Pd4": -0.27}, "mean_basin_volumes_Å3": {"V": 10.2, "Pd": 16.0, "Te": 19.5}}, "structure": {"cell": {"a": 3.917, "c": 11.983}, "sites": [["V", "2g", 0, 0, 0.3366], ["Pd", "1c", 0.5, 0.5, 0], ["Pd", "2e", 0, 0.5, 0.5], ["Pd", "2h", 0.5, 0.5, 0.3407], ["Pd", "4i", 0, 0.5, 0.182], ["Te", "1a", 0, 0, 0]], "relaxed_in": "r²SCAN", "starting_structure": "a calculated one from the Alexandria database"}, "ground_state": {"method": "r²SCAN", "program": "our DFT code", "energy_above_hull_meV_per_atom": 35, "magnetic_order": "antiferromagnetic"}, "run_times": {"this_property": ["Our DFT code, r²SCAN single point with Bader charges (24 atoms, 324 k-points, spin-polarised): 81 s on 16 vCPUs (Intel Xeon)."]}}